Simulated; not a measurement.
{"property": "how strain changes a hop's barrier", "host": "zinc-blende BAs", "formula": "BAs", "defect": "an interstitial C", "symbol": "C_i", "method": "Plane-wave PAW DFT, in a supercell of 256 sites with one k-point away from Γ, Gaussian smearing of 0.01 eV and no symmetry, at 0 K and without vibrations, dispersion or spin–orbit coupling. The starts are the lowest form and the highest saddle of the lowest path for long-range travel that a search with elastic bands had found in r²SCAN, without strain and with an older build. r²SCAN relaxed the atoms to 0.005 eV/Å without strain, and to 0.01 at each strain of the series. The saddle, to twice those forces, came from a minimum-mode search that tested its curvature and order once but not its ends, and was mostly followed by relaxations across that mode and our own Newton steps along it. HSE06 and PBEsol each moved the atoms again, without strain. Each method has its own lattice and elastic constants, and its cutoff's middle is 450 eV in r²SCAN, 390 eV in HSE06 and 390 eV in PBEsol. Each relaxed cell was searched for lower electronic states, with an open shell's net spin held. A strained one starts from the unstrained structure and magnetic order, so another form may come lower under strain. Dipoles come from the stress less the perfect supercell's, averaged over the defect's own symmetry.", "known_error": "This kind missed its check against measurements. The main methods missed five measured migration volumes, all small, by 93% of their mean size on average. Only one was in a host with a gap, germanium, where r²SCAN has the right sign but over twice the size. No saddle's anisotropy was checked. A migration volume can depend on the supercell's size, mostly in oxides and Ge. In r²SCAN a larger supercell changed 13 of 77 migration volumes by over 10% and 0.5 Å³, with a median of 19% among those. Ten of them were among the 32 in oxides, and two among the five in Ge.", "definitions": "Strain and stress are positive in tension. The conventional cell's a lies along x and its b in the plane of x and y, and tensors are listed as xx, yy, zz, yz, xz and xy. The elastic dipole is minus the formation energy's slope in the strain, with the atoms' chemical potentials fixed. The relaxation volume is that energy's slope in the pressure, where 1 Å³ is 6.24 meV/GPa. It's the crystal's change of volume at a fixed number of sites. An atom's listed neighbours are only its nearest, and may leave out bonds that are over about a tenth longer. The barrier is the saddle's energy over the lowest form's, which needn't lie beside it, and leaves out the defect's formation. The migration dipole is the saddle's less the mean over the lowest form's orientations, and a positive migration volume means that pressure raises the barrier. Under biaxial strain the crystal is a film on the named plane with a free face, and under uniaxial stress a bar along the named direction with free sides, both by linear elasticity. Slopes are for the printed orientation under each equivalent plane or direction. The series takes at each sign the one that lowers the energy most, as if the defect could turn, and does so for the form and the saddle separately, so it gives the easiest copy of this hop, which needn't be enough for long-range travel. The barrier's slopes hold only while a strain splits the lowest form's orientations by less than kT.", "notes": ["By the search, a change of spin on the way could lower the barrier.", "This charge needn't be the stable one at a given Fermi level."], "host_crystal": {"space_group": "F-43m", "a_b_c_Å": {"r²SCAN": [4.785, 4.785, 4.785], "HSE06": [4.771, 4.771, 4.771], "PBEsol": [4.768, 4.768, 4.768]}, "volume_per_atom_Å3": {"r²SCAN": 13.69, "HSE06": 13.58, "PBEsol": 13.55}, "bulk_modulus_GPa": {"r²SCAN": 140, "HSE06": 146, "PBEsol": 140}, "elastic_constants_in_r²SCAN_GPa": {"C11": 289, "C12": 66, "C44": 157}, "band_gap_eV": {"r²SCAN": 1.38, "HSE06": 1.82, "PBEsol": 1.08}, "gap_under_pressure_meV_per_GPa": {"r²SCAN": -7.0, "HSE06": -6.7, "PBEsol": -7.1}}, "lowest_form": {"charge": 0, "net_spin_μB": 2, "structure_in_r²SCAN": {"point_group_within_0.04_Å": "m", "in_words": "One C lies between the sites, with 2 B at 1.55 Å and 1 As at 1.81 Å. One As has 1 C at 1.81 Å and 2 B at 1.97 Å, and lies 0.75 Å from a site of As, which in the perfect crystal has 4 neighbours at a mean 2.07 Å. The host's other largest moves are B by 0.35 Å and B by 0.31 Å. The largest moments, in μB, are 0.48 on As and 0.48 on C.", "nearest_atoms_Å": ["As 0.90 -0.05 -0.05", "C -0.90 0.05 0.05", "B -1.29 1.10 1.10", "B -1.32 -1.01 -1.01", "B 1.60 1.34 -1.26", "B 1.60 -1.26 1.34"]}, "Bader_charges_and_volumes_in_r²SCAN": "C -1.78 e and 13.2 Å³; As +0.04 e and 17.1 Å³; the perfect host's As -0.21 e and 18.7 Å³; the perfect host's B +0.21 e and 8.7 Å³", "elastic_dipole_eV": {"r²SCAN": [27.0, 3.5, 3.5, -5.7, -0.3, -0.3], "HSE06": [26.9, 3.4, 3.4, -5.9, -0.2, -0.2], "PBEsol": [25.1, 3.1, 3.1, -5.4, -0.4, -0.4]}, "relaxation_volume_Å3": {"r²SCAN": 12.9, "HSE06": 12.3, "PBEsol": 11.9}}, "saddle": {"charge": 0, "net_spin_μB": 2, "structure_in_r²SCAN": {"point_group_within_0.04_Å": "m", "in_words": "One C lies between the sites, with 1 B at 1.48 Å and 1 As at 1.77 Å. One As has 1 C at 1.77 Å and 3 B at 2.01 to 2.15 Å, and lies 0.65 Å from a site of As, which in the perfect crystal has 4 neighbours at a mean 2.07 Å. The host's other largest moves are B by 0.33 Å. The largest moments, in μB, are 0.85 on C and 0.19 on As.", "nearest_atoms_Å": ["As 0.79 0.28 0.28", "C -0.79 -0.28 -0.28", "B -1.23 -1.28 -1.28", "B 1.64 -1.22 1.32", "B 1.64 1.32 -1.22", "B -0.95 1.18 1.18"]}, "Bader_charges_and_volumes_in_r²SCAN": "C -1.35 e and 13.0 Å³; As +0.16 e and 16.3 Å³", "elastic_dipole_eV": {"r²SCAN": [18.1, 8.5, 8.5, 2.1, 7.2, 7.2], "HSE06": [18.1, 8.5, 8.5, 1.9, 7.1, 7.1], "PBEsol": [16.4, 8.5, 8.5, 2.7, 7.0, 7.0]}, "relaxation_volume_Å3": {"r²SCAN": 13.4, "HSE06": 12.9, "PBEsol": 12.7}}, "hop": {"largest_moves_between_its_ends": "C by (-0.6, 1.2, 1.2) Å", "barrier_eV": {"r²SCAN": 1.05, "HSE06": 1.08, "PBEsol": 1.11}, "migration_dipole_eV": {"r²SCAN": [6.8, -2.8, -2.8, 2.1, 7.2, 7.2], "HSE06": [6.9, -2.7, -2.7, 1.9, 7.1, 7.1], "PBEsol": [6.0, -1.9, -1.9, 2.7, 7.0, 7.0]}, "migration_volume_Å3": {"r²SCAN": 0.4, "HSE06": 0.6, "PBEsol": 0.8}, "slopes_of_the_barrier": {"meV_per_%_of_biaxial_strain": {"(0 0 1), (0 1 0)": {"r²SCAN": -53, "HSE06": -55, "PBEsol": -51}, "(1 0 0)": {"r²SCAN": 87, "HSE06": 87, "PBEsol": 69}}, "meV_per_%_of_strain_under_uniaxial_stress": {"[1 1 0], [1 0 1]": {"r²SCAN": -99, "HSE06": -99, "PBEsol": -97}, "[1 -1 0], [1 0 -1]": {"r²SCAN": 47, "HSE06": 45, "PBEsol": 47}, "[0 1 1]": {"r²SCAN": 22, "HSE06": 23, "PBEsol": 6}, "[0 1 -1]": {"r²SCAN": 64, "HSE06": 63, "PBEsol": 61}}}, "classical_rates_with_an_assumed_prefactor_of_1e13_per_s": {"at_400_°C": {"log10_of_hops_per_s": {"r²SCAN": 5.1, "HSE06": 4.9, "PBEsol": 4.7}, "factor_at_1_GPa_of_pressure": {"r²SCAN": 0.95, "HSE06": 0.94, "PBEsol": 0.91}, "range_of_the_methods_in_decades": 0.4}}}, "agreement_of_the_methods": "Each of the defect's volumes and slopes has 3 methods. Of the 9 that aren't close to zero, they agree on every sign, and their range is a median 7% of the largest size.", "series_in_r²SCAN": {"hydrostatic_pressure": {"volume_change_%": [-1.5, 0.0, 1.5], "pressure_GPa": [2.18, 0.0, -2.04], "lowest_form": {"change_in_formation_energy_meV": [172, 0, -168], "mean_distance_from_C_to_its_2_nearest_B_Å": [1.546, 1.549, 1.552]}, "saddle": {"change_in_formation_energy_meV": [178, 0, -174], "mean_distance_from_C_to_its_1_nearest_B_Å": [1.481, 1.484, 1.487]}, "barrier_eV": [1.06, 1.054, 1.049]}, "biaxial_strain_on_(0 0 1)_unless_another_is_named": {"strain_%": [-2.0, -1.0, 0.0, 1.0, 2.0], "stress_GPa": [-7.02, -3.38, 0.0, 3.12, 6.01], "volume_change_per_unit_strain": 1.54, "lowest_form": {"plane": ["(1 0 0)", "(1 0 0)", null, "(0 0 1)", "(0 0 1)"], "change_in_formation_energy_meV": [-129, -60, 0, -288, -572], "mean_distance_from_C_to_its_2_nearest_B_Å": [1.54, 1.545, 1.549, 1.552, 1.554]}, "saddle": {"plane": ["(1 0 0)", "(1 0 0)", null, "(0 0 1)", "(0 0 1)"], "change_in_formation_energy_meV": [188, 90, 0, -227, -451], "mean_distance_from_C_to_its_1_nearest_B_Å": [1.47, 1.477, 1.484, 1.485, 1.485]}, "barrier_eV": [1.371, 1.204, 1.054, 1.115, 1.175]}, "uniaxial_stress_along_[1 1 0]_unless_another_is_named": {"strain_%": [-1.0, 0.0, 1.0], "stress_GPa": [-3.29, 0.0, 3.1], "volume_change_per_unit_strain": 0.76, "lowest_form": {"direction": ["[0 1 1]", null, "[1 -1 0]"], "change_in_formation_energy_meV": [-88, 0, -148], "mean_distance_from_C_to_its_2_nearest_B_Å": [1.545, 1.549, 1.55]}, "saddle": {"direction": ["[0 1 -1]", null, "[1 1 0]"], "change_in_formation_energy_meV": [21, 0, -184], "mean_distance_from_C_to_its_1_nearest_B_Å": [1.484, 1.484, 1.486]}, "barrier_eV": [1.163, 1.054, 1.018]}}, "run_times": ["r²SCAN relaxation and search for lower states of the perfect supercell, in the DFT code (256 atoms): 276 s on 16 vCPUs (AMD EPYC).", "r²SCAN relaxation and search for lower states, in the DFT code (257 atoms): 578 s on 16 vCPUs (AMD EPYC 9755).", "r²SCAN relaxations and searches for lower states under strain of the perfect supercell, in the DFT code, 7 runs (256 atoms): 374 to 1,316 s each on 16 vCPUs (AMD EPYC, Intel Xeon).", "r²SCAN relaxations and searches for lower states under strain, in the DFT code (257 atoms): 4,287 s on 16 vCPUs (AMD EPYC 9755).", "r²SCAN saddle search and search for lower states, in the DFT code (257 atoms): 3,666 s on 16 vCPUs (Intel Xeon 6975P-C).", "r²SCAN saddle searches and searches for lower states under strain, in the DFT code (257 atoms): 7,314 s on 16 vCPUs (Intel Xeon Platinum 8488C).", "HSE06 relaxation and search for lower states of the perfect supercell, in the DFT code (256 atoms): 41 s on one H200.", "HSE06 relaxation and search for lower states, in the DFT code (257 atoms): 57 s on one H100.", "HSE06 saddle search and search for lower states, in the DFT code (257 atoms): 57 s on one H100.", "PBEsol relaxation and search for lower states of the perfect supercell, in the DFT code (256 atoms): 328 s on 16 vCPUs (AMD EPYC 9755).", "PBEsol relaxation and search for lower states, in the DFT code (257 atoms): 592 s on 16 vCPUs (Intel Xeon Platinum 8488C).", "PBEsol saddle search and search for lower states, in the DFT code (257 atoms): 595 s on 16 vCPUs (Intel Xeon 6975P-C)."]}